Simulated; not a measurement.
{"formula": "Hg2CdTeSe2", "space_group": "Cmc2_1", "property": "electric field gradients and quadrupole couplings", "method": {"name": "r²SCAN+rVV10", "program": "dft", "known_error": "These runs use's own PAW data, which differ from the ground state's."}, "notes": ["The gradients are for atoms at rest. Vzz is the tensor's principal value of largest size. A coupling is the size of eQVzz/h, for the isotope's tabulated quadrupole moment Q (Stone, IAEA, INDC(NDS)-0833, 2021).", "Spin–orbit coupling is left out, which can move the gradients at and beside Hg and Te. In our tests it moved some heavy elements' by next to nothing, and Bi's in Bi₂Se₃ by over half.", "We haven't compared a gradient at Hg with measurement, so the known error doesn't cover it."], "caution": "Some of these results are doubtful; see the notes after them.", "values": {"sites": {"Hg": {"Vzz_1e21_V_per_m2": -1.52, "asymmetry": 0.72, "Vzz_axis": "at 18° to its shortest bond (to Se)", "isotope": "201Hg", "quadrupole_coupling_size_MHz": 14.2, "highest_NQR_line_MHz": 7.7}, "Cd": {"Vzz_1e21_V_per_m2": -2.84, "asymmetry": 0.61}, "Te": {"Vzz_1e21_V_per_m2": -9.64, "asymmetry": 0.71}, "Se": {"Vzz_1e21_V_per_m2": -5.47, "asymmetry": 0.56}}}, "structure": {"cell": {"a": 13.253, "b": 7.657, "c": 7.261}, "sites": [["Hg", "8b", 0.1714, 0.1624, 0], ["Cd", "4a", 0, 0.3137, 0.4726], ["Te", "4a", 0, 0.3329, 0.861], ["Se", "8b", 0.1694, 0.1632, 0.3675]], "relaxed_in": "r²SCAN+rVV10", "starting_structure": "a calculated one from the Alexandria database"}, "ground_state": {"method": "r²SCAN+rVV10", "program": "dft", "energy_above_hull_meV_per_atom": 43, "magnetic_order": "none"}, "notes_on_the_results": {"notes": ["At Cd, Te and Se, a coarser mesh of k-points may change the gradient by up to a quarter, or by 0.04 × 10²¹ V/m² where it is small.", "The remaining notes are on the crystal's structure and ground state.", "The ground state's bands, in r²SCAN+rVV10, touch or overlap only slightly, and that functional can close a real gap."]}, "run_times": {"this_property": ["r²SCAN+rVV10 single point with electric field gradients (12 atoms, 576 k-points): 2.6 min on 4 vCPUs (Intel Xeon).", "r²SCAN+rVV10 single point with electric field gradients on a coarser k-mesh as a check (12 atoms, 240 k-points): 2.2 min on 4 vCPUs (Intel Xeon).", "Together these used 19 vCPU-minutes."]}}